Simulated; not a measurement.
{"fragment": "SiH3", "formula": "SiH3", "covered_by": "CH3*, 14 in the cell, or 10.3 a nm²", "face": "C54-TiSi₂(111)", "about": "Part of a network of reactions for the thermal atomic layer deposition of TiSi2 on itself. The slab was cut from the crystal at rev-vdW-DF2's lattice (a = 4.805, b = 8.267, c = 8.541 Å), and is 6.9 Å thick, with its lowest 42% of atoms held and Si outermost. In rev-vdW-DF2 it had the lowest surface energy of 26 endings of 9 low-index faces that aren't polar, each in its smallest cell, at chemical potentials midway between those of the film's equilibria with its two neighbouring solids. In rev-vdW-DF2's tests of this slab with Cl, CO and an adatom, a finer k-mesh than the energies' moved an energy of adsorption by up to 0.01 eV (1.1%), a wider cell (where the site was the same) by 0.006 eV (0.5%), and more held layers by 0.04 eV (3.5%), where the percentages are of those energies' mean size. The film is taken to be this form of the crystal, though it may grow in another, or be amorphous.", "method": "Plane-wave PAW DFT in our DFT code. rev-vdW-DF2 made the structures and vibrations, from starts that learned potentials proposed, and r²SCAN+rVV10, optB88-vdW and RPBE are single points on those structures. optB88-vdW is close kin to rev-vdW-DF2, so their agreement shows little. RPBE has no dispersion, so it binds large fragments too weakly, to the slab and to each other. A star marks what is adsorbed. Energies are electronic, with no zero-point energy unless they say so. PET-MAD ran with D3 dispersion. The slab is Ti24Si48, with its lowest 30 atoms held, in a cell of 1.36 nm² by 25 Å, with a dipole correction. Its k-mesh is 2×2 shifted for structures and 3×3 for energies, which are extrapolated from a Gaussian smearing of 0.2 eV. Each energy had a search for lower electronic states. rev-vdW-DF2's also tested for a magnet, and the other methods have spin only where it found one. In a bond or a structure the slab's atoms are marked (s) and the layer's (l), and z is from the slab's highest atom under the layer alone. Atoms count as bonded within 1.22 times the sum of their covalent radii plus 0.1 Å, and hollows of different stacking aren't told apart. Wavenumbers are with the slab held still, so by the reduced mass the stretch of a bond to one of its atoms is too low, by up to about half where that atom is much the lighter. The layer is held still too, so the stretch of a heavy atom's bond to one of its light atoms can be several times too low. The layer's copies are spectators, and whatever the equation names is added to them. Every structure has that same count, which stay whole on the slab but are arranged anew, and its energy is taken against the layer alone, as its own search arranged it, which needn't be the lowest way. What is added can squeeze the spectators into the rest of a small cell, which can cost more than on a wide face at this coverage. Only a metal atom that is added, bare or in a complex, may bond to spectators, and not if one of its ligands is their like. Any other bond to one counts as another species, and so as another step. Whether such a layer would form, or last at a process's temperature, isn't tested here.", "the_layer_alone_in_rev-vdW-DF2": {"copies_by_their_bonds": {"C to 1 Si": 9, "C to 1 Si and 1 Ti; H to 1 Ti": 3, "C to 1 Si and 1 Ti": 1, "C to 1 Si and 2 Ti; H to 1 Ti (×2)": 1}, "it_rebuilds_the_face": "It moves atoms of the slab by up to about 1.6 Å."}, "known_errors": ["Against 9 binding energies of H, O and small molecules on Ru, Rh and Ir, derived from measurements, the mean absolute error was 0.33 eV (29% of the mean size) in rev-vdW-DF2, 0.49 (43%) in r²SCAN+rVV10, 0.33 (29%) in optB88-vdW and 0.29 (25%) in RPBE. In rev-vdW-DF2, all of them were too strong. RPBE's error is mostly that of NH₃ and two alkanes, which it binds too weakly or not at all. In rev-vdW-DF2, 7 differences between them of over 0.2 eV (0.61 on average) were 25% off, and 100% had the right sign. So rev-vdW-DF2 missed our pass mark (0.2 eV and 25%, with differences under 50% off and 85% right in sign). Trends between faces are barely tested. No measured case had a halogen, a precursor or a large ligand, or was on Mo or a compound.", "That check is of clean faces. Among spectators only two values were checked, water's binding among O on Ru and CO's barrier to burning among O on Rh (with 0.44 of a layer, against the measured 0.5), and the mean absolute error was 0.18 eV (20% of the mean size) in rev-vdW-DF2, 0.33 (37%) in r²SCAN+rVV10, 0.18 (21%) in optB88-vdW and 0.27 (30%) in RPBE. These are too few for a pass.", "A lower arrangement may exist. A fragment that is no step's reactant has seldom had such a start.", "Of 161 random states and tops on covered faces, a search twice as long from another seed found one lower by over 0.1 eV for 29 (18%), by 1.12 eV at most, and only a higher one for 25. It found one for 1 of the 2 that had none.", "In 14 random cases with no spin in the narrower cells, VASP's r²SCAN+rVV10 gave the saddles' heights over their two ends within 0.008 eV of this program's on average (1.0% of their mean size), and 0.04 eV at worst."], "search": "The learned potential PET-MAD relaxed 124 starts, and then 64 changes to the lowest. Some were set aside, as two spectators came within bonding distance (49 starts); one of the slab's atoms left its site (13 starts); it broke up (3 starts); a spectator rose out of contact with the slab (2 starts); a spectator broke up (1 start). Another learned potential relaxed the lowest again. DFT relaxed 3 of the proposed structures.", "reaction": "SiH4(g) → SiH3* + 0.5 H2(g)", "its_energy_eV": {"covered": {"r²SCAN+rVV10": 0.2, "optB88-vdW": 0.35, "RPBE": 0.9, "signs": "agree"}, "clean": {"rev-vdW-DF2": -0.4, "r²SCAN+rVV10": -0.43, "optB88-vdW": -0.35, "RPBE": 0.02}}, "rise_from_the_clean_face_eV": {"rev-vdW-DF2": 0.69, "r²SCAN+rVV10": 0.63, "optB88-vdW": 0.7, "RPBE": 0.88, "range": "0.25 eV, 34% of their mean size (0.07 eV without RPBE)", "signs": "agree"}, "in_rev-vdW-DF2": {"bonded": "Si to 1 Si and 1 Ti; H to 1 Ti", "bonded_on_the_clean_face": "Si to 1 Si and 1 Ti; H to 1 Ti", "bonds_to_the_slab_Å": {"Si1–Si(s)": [2.34], "Si1–Ti(s)": [2.68], "H2–Ti(s)": [1.9]}, "own_bonds_Å": {"Si1–H2": 1.56, "Si1–H3": 1.49, "Si1–H4": 1.49}, "bader_charge_e": -0.32, "bader_charges_e": {"Si1": 1.63, "H2": -0.66, "H3": -0.65, "H4": -0.64}, "work_function_eV": {"the_layer_alone": 3.66, "with_it": 3.8}, "wavenumbers_cm-1": "187 213 297 415 503 681 770 965 1284 1699 2146 2161", "to_the_nearest_spectators_Å": ["H2–H(l) 2.04", "Si1–H(l) 2.58", "Si1–H(l) 2.70"], "structure_Å": "Si1 0.00 0.00 0.84; H2 -1.29 0.84 0.55; H3 0.82 0.99 1.59; H4 -0.36 -1.03 1.85; Ti(s) -1.47 0.61 -1.33; Si(s) 0.71 -0.75 -1.26; H(l) -2.14 1.61 2.24; H(l) 1.42 1.85 -0.25; H(l) 0.06 2.66 1.27"}, "notes_on_the_results": {"doubts": ["SiH3*, with the layer, moves an atom of the slab by about 1.89 Å, so it doesn't simply lie on the face as that was cut."]}, "run_times": ["a search for a fragment's layers with the learned potential PET-MAD (168 atoms): 6,295 s on 16 vCPUs (AMD EPYC).", "anneals by molecular dynamics, and relaxations with a learned potential, and not DFT (128 atoms): 128 s on one shared H100.", "relaxations with a learned potential, and not DFT, 2 runs (128 to 132 atoms): 1 to 2 s each on one shared H100.", "rev-vdW-DF2 relaxation of a slab in our DFT code, 8 runs (128 to 132 atoms): 101 to 441 s each on 16 vCPUs (AMD EPYC, Intel Xeon).", "rev-vdW-DF2 single point on a slab in our DFT code, with a search for lower electronic states, 4 runs (128 to 132 atoms): 44 to 316 s each on 16 vCPUs (AMD EPYC, Intel Xeon).", "a search for a fragment's poses with the learned potential PET-MAD (76 atoms): 189 s on 16 vCPUs (AMD EPYC).", "a search for a fragment's poses among spectators with the learned potential PET-MAD (132 atoms): 2,718 s on 16 vCPUs (Intel Xeon).", "r²SCAN+rVV10 single point on a slab in our DFT code, with a search for lower electronic states, 2 runs (128 to 132 atoms): 138 to 187 s each on 16 vCPUs (AMD EPYC, Intel Xeon).", "optB88-vdW single point on a slab in our DFT code, with a search for lower electronic states, 2 runs (128 to 132 atoms): 64 to 80 s each on 16 vCPUs (Intel Xeon).", "RPBE single point on a slab in our DFT code, with a search for lower electronic states, 2 runs (128 to 132 atoms): 35 to 46 s each on 16 vCPUs (AMD EPYC, Intel Xeon).", "rev-vdW-DF2 force constants of an adsorbate by finite differences in our DFT code (132 atoms): 367 s on 16 vCPUs (Intel Xeon)."]}